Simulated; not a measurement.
{"formula": "Ti6AuAl5", "space_group": "P2/m", "property": "electric field gradients and quadrupole couplings", "method": {"name": "r²SCAN", "program": "dft", "known_error": "These runs use the DFT code's usual PAW data, as the ground state did."}, "notes": ["The gradients are for atoms at rest. Vzz is the tensor's principal value of largest size. A coupling is the size of eQVzz/h, for the isotope's tabulated quadrupole moment Q (Stone, IAEA, INDC(NDS)-0833, 2021). A site's number counts its element's sites in the structure's order.", "Spin–orbit coupling is left out, which can move the gradients at and beside Au. In our tests it moved some heavy elements' by next to nothing, and Bi's in Bi₂Se₃ by over half.", "The gradients are those of the magnetic state, whose order, uneven filling of the orbitals or slight distortion can give a site a gradient or an asymmetry that the structure's symmetry forbids. Where it makes a site's atoms differ, the largest is given. An NQR line leaves out the hyperfine field of that order, which would split it.", "The remaining notes are on the crystal's structure and ground state.", "r²SCAN can give a metal moments that are too large, or that the real one lacks, and can choose the wrong order."], "structure": {"cell": {"a": 5.021, "b": 5.565, "c": 6.972, "beta": 92.95}, "sites": [["Ti", "2i", 0, 0.2513, 0], ["Ti", "4o", 0.3254, 0.2481, 0.3377], ["Au", "1d", 0.5, 0, 0], ["Al", "1e", 0.5, 0.5, 0], ["Al", "2m", 0.1733, 0, 0.6727], ["Al", "2n", 0.1685, 0.5, 0.6673]], "relaxed_in": "r²SCAN", "starting_structure": "a guess, made by putting other elements into another crystal's structure, and relaxing or resizing it with learned potentials"}, "values": {"sites": {"Ti1": {"Vzz_1e21_V_per_m2": 1.0, "asymmetry": 0.41, "isotope": "49Ti", "quadrupole_coupling_size_MHz": 5.97, "highest_NQR_line_MHz": 1.26}, "Ti2": {"Vzz_1e21_V_per_m2": 1.03, "asymmetry": 0.54, "isotope": "49Ti", "quadrupole_coupling_size_MHz": 6.13, "highest_NQR_line_MHz": 1.27}, "Au": {"Vzz_1e21_V_per_m2": -27.8, "asymmetry": 0.02, "Vzz_axis": "at 87° to its shortest bond (to Al)", "isotope": "197Au", "quadrupole_coupling_size_MHz": 368, "highest_NQR_line_MHz": 184}, "Al1": {"Vzz_1e21_V_per_m2": -2.6, "asymmetry": 0.35, "isotope": "27Al", "quadrupole_coupling_size_MHz": 9.2, "highest_NQR_line_MHz": 2.7}, "Al2": {"Vzz_1e21_V_per_m2": -2.68, "asymmetry": 0.33, "isotope": "27Al", "quadrupole_coupling_size_MHz": 9.5, "highest_NQR_line_MHz": 2.79}, "Al3": {"Vzz_1e21_V_per_m2": -2.34, "asymmetry": 0.01, "isotope": "27Al", "quadrupole_coupling_size_MHz": 8.31, "highest_NQR_line_MHz": 2.49}}}, "ground_state": {"method": "r²SCAN", "program": "dft", "energy_above_hull_meV_per_atom": 0, "magnetic_order": "antiferromagnetic"}, "notes_on_the_results": {"notes": ["By Löwdin's projections in the DFT code, Au's d orbitals hold 9.49 electrons, and dxy + dx²−y² − (dxz + dyz)/2 − dz² is −0.01, with z along the axis of Vzz. These counts move charge from anions to cations, so they compare only between sites with like neighbours, and to about 0.03 electron. A positive imbalance makes Vzz more positive, but uneven p orbitals, which aren't counted, often outweigh it.", "The gradient at Au is less sure than the known error says. Those of linear gold(I) were 11 to 38% too small, and those of square-planar gold(III) up to 1.9 mm/s off, most of all where the measured one is near zero.", "At Ti1, Ti2, Al1, Al2 and Al3, a coarser mesh of k-points may change the gradient by up to a quarter, or by 0.04 × 10²¹ V/m² where it is small."]}, "run_times": {"this_property": ["r²SCAN single point with electric field gradients (24 atoms, 480 k-points, spin-polarised): 3.6 min on 16 vCPUs (Intel Xeon).", "r²SCAN single point with electric field gradients on a coarser k-mesh as a check (24 atoms, 245 k-points, spin-polarised): 67 s on 16 vCPUs (Intel Xeon).", "r²SCAN single point (24 atoms, 240 k-points, spin-polarised): 71 s on 16 vCPUs (AMD EPYC).", "Together these used 95 vCPU-minutes."]}}